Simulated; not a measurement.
{"material": "amorphous AlBO₃ on InAs", "family": "amorphous insulators on silicon, germanium and other cubic channels", "design": {"channel": "InAs", "host": "B", "guest": "Al", "share": 0.5, "nitrogen": 0}, "what": "one periodic stack of amorphous AlBO₃ and InAs(001), with two interfaces", "formula": "Al38In48As40B38O126", "method": "A stack is periodic, with two abrupt interfaces on InAs(001), and has no native oxide, interlayer, hydrogen or fixed charge. Both of the channel's faces end in In. The insulator has just enough extra anions to take the electrons of the faces' cut bonds. The insulator was melted and quenched between the faces by the learned potential PET-MAD, with every mass set to 25 u, under restraints that keep the channel whole, its back bonds free of anions, the anions apart and the film unpolarised. Then r²SCAN relaxed it for up to about eight steps at one k-point, with the channel's inner planes held, and lined up the two sides by the potentials at their atoms. The insulator's edges are medians over 6 cells of the glass alone, which PET-MAD quenched and r²SCAN relaxed. They are from PBE0 with 1/ε∞ of exact exchange, in one snapshot of PET-MAD's zero-point and 300 K vibrations. The channel's edges are HSE06's at r²SCAN's lattice, with the valence edge raised as spin–orbit coupling raises r²SCAN's. The code is our DFT code, but for the channel's lattice and spin–orbit shift and the glass's ε∞, which are VASP's.", "check_against_measurements": {"summary": "This method failed its check, against internal photoemission from one group on 12 channels and photoemission from seven groups on silicon. Between channels, a change in the insulator's conduction edge over the channel's valence edge was 0.68 eV off (root mean square), where 0.5 was allowed and predicting no change gives 0.70. A change of insulator was 0.69 eV off for electrons, against 0.64, and 0.87 for holes, against 0.92. Without silica, both were about twice as far off as predicting no change. Against internal photoemission, the conduction edges of insulators other than silica lay 0.5 eV too low on silicon, on average, and 0.5 eV too high on germanium. Barriers for holes were 0.7 eV too high on average, and Al₂O₃'s and HfO₂'s on silicon 0.9 to 2.3 eV too high. Nine of the alloy channels weren't compared, SiGe among them. The channel's gap, which the barrier for electrons subtracts, is unchecked, as are the density, the permittivity and the bonds.", "properties": {}}, "caveats": ["The potential feels no long-range field, and it sets where the ions near the interface end up, and so the interface's dipole. Melting eight pairs again in r²SCAN moved their mean barriers by up to 0.7 eV, and the standard errors leave that out.", "A stack has a gap if r²SCAN gives it over 0.3 eV at its one k-point. The others are averaged in, and the mean is unsound if they are the majority.", "By our own rule, a cell is partly crystallised if its cations' strongest Bragg peak is over half a perfect crystal's. Glassy ones have 0.15 to 0.4 of it, and some lie between.", "The hybrid's gaps of these glasses can miss those of real films by about 2 eV either way. Silica's is 9.9 eV against a measured 8.9 (Afanas'ev and Stesmans, 2000)."], "against_photoemission": "This very pair wasn't compared. In the check's Al₂O₃ on InAs, the insulator's conduction edge over the channel's valence edge is 0.26 eV above one group's measured value, and the barrier for holes is 0.80 eV above what follows from that group's gap of the insulator. This design may miss by another amount.", "this_stack": {"electron_barrier_ev": 5.461, "hole_barrier_ev": 2.787, "r2scan_gap_at_one_k_point_ev": 0.558}, "mean_of_all_stacks": {"electron_barrier_ev": 4.861, "hole_barrier_ev": 3.383, "percent_with_a_gap": 100.0}, "partly_crystallised": false, "strongest_bragg_peak_of_the_cations": 0.152, "mean_atom_of_the_channel_faces": {"bonds_to_insulator_anions": 2.562, "bonds_to_insulator_cations": 0.5, "bonds_along_the_face": 0.0, "share_with_under_four_bonds": 0.0}, "largest_force_left_ev_angstrom": 0.162, "quench_ps": 13.8, "structure_from_learned_potential": {"lattice_angstrom": [[12.219, 0.0, 0.0], [0.0, 12.219, 0.0], [0.0, 0.0, 33.705]], "sites_fractional": [["In", 0.009, 0.0357, 0.4543], ["In", 0.2361, 0.2505, 0.446], ["In", 0.0317, 0.5329, 0.4691], ["In", 0.2818, 0.7831, 0.4601], ["In", 0.5315, 0.996, 0.4645], ["In", 0.7643, 0.2643, 0.4444], ["In", 0.5495, 0.5563, 0.4451], ["In", 0.7621, 0.7529, 0.4289], ["As", 0.1257, 0.3999, 0.4078], ["As", 0.3867, 0.1245, 0.4126], ["As", 0.1339, 0.8898, 0.4134], ["As", 0.3783, 0.6411, 0.4102], ["As", 0.6348, 0.3928, 0.4037], ["As", 0.8797, 0.1277, 0.4023], ["As", 0.6213, 0.8913, 0.4027], ["As", 0.9066, 0.6171, 0.4063], ["In", 0.0104, 0.2616, 0.3621], ["In", 0.2583, 0.0089, 0.3643], ["In", 0.0142, 0.7634, 0.3633], ["In", 0.2581, 0.5079, 0.3621], ["In", 0.4992, 0.2524, 0.364], ["In", 0.7536, 0.0051, 0.3594], ["In", 0.5015, 0.7561, 0.3609], ["In", 0.765, 0.51, 0.3598], ["As", 0.125, 0.125, 0.3172], ["As", 0.375, 0.375, 0.3172], ["As", 0.125, 0.625, 0.3172], ["As", 0.375, 0.875, 0.3172], ["As", 0.625, 0.125, 0.3172], ["As", 0.875, 0.375, 0.3172], ["As", 0.625, 0.625, 0.3172], ["As", 0.875, 0.875, 0.3172], ["In", 0.0, 0.0, 0.2719], ["In", 0.25, 0.25, 0.2719], ["In", 0.0, 0.5, 0.2719], ["In", 0.25, 0.75, 0.2719], ["In", 0.5, 0.0, 0.2719], ["In", 0.75, 0.25, 0.2719], ["In", 0.5, 0.5, 0.2719], ["In", 0.75, 0.75, 0.2719], ["As", 0.125, 0.375, 0.2266], ["As", 0.375, 0.125, 0.2266], ["As", 0.125, 0.875, 0.2266], ["As", 0.375, 0.625, 0.2266], ["As", 0.625, 0.375, 0.2266], ["As", 0.875, 0.125, 0.2266], ["As", 0.625, 0.875, 0.2266], ["As", 0.875, 0.625, 0.2266], ["In", 0.0, 0.25, 0.1813], ["In", 0.25, 0.0, 0.1813], ["In", 0.0, 0.75, 0.1813], ["In", 0.25, 0.5, 0.1813], ["In", 0.5, 0.25, 0.1813], ["In", 0.75, 0.0, 0.1813], ["In", 0.5, 0.75, 0.1813], ["In", 0.75, 0.5, 0.1813], ["As", 0.125, 0.125, 0.1359], ["As", 0.375, 0.375, 0.1359], ["As", 0.125, 0.625, 0.1359], ["As", 0.375, 0.875, 0.1359], ["As", 0.625, 0.125, 0.1359], ["As", 0.875, 0.375, 0.1359], ["As", 0.625, 0.625, 0.1359], ["As", 0.875, 0.875, 0.1359], ["In", 0.0036, 0.9993, 0.0946], ["In", 0.2494, 0.2519, 0.0888], ["In", 0.9985, 0.505, 0.0926], ["In", 0.2564, 0.7453, 0.0912], ["In", 0.4955, 0.0017, 0.0885], ["In", 0.7481, 0.2495, 0.0932], ["In", 0.5022, 0.496, 0.0916], ["In", 0.7419, 0.7553, 0.0902], ["As", 0.127, 0.393, 0.0458], ["As", 0.3577, 0.1138, 0.0396], ["As", 0.1198, 0.8704, 0.05], ["As", 0.3903, 0.6304, 0.0448], ["As", 0.6027, 0.3472, 0.0494], ["As", 0.8906, 0.1357, 0.0531], ["As", 0.6338, 0.8884, 0.0398], ["As", 0.8605, 0.6162, 0.0469], ["In", 0.976, 0.2873, 0.0059], ["In", 0.2136, 0.9877, 0.9948], ["In", 0.9663, 0.7683, 0.011], ["In", 0.2559, 0.5185, 0.0007], ["In", 0.5174, 0.1943, 0.9952], ["In", 0.7838, 0.018, 0.0023], ["In", 0.4982, 0.7689, 0.9969], ["In", 0.7332, 0.4718, 0.0108], ["B", 0.5454, 0.5748, 0.956], ["O", 0.7142, 0.337, 0.7195], ["O", 0.1635, 0.6704, 0.5632], ["O", 0.2442, 0.1923, 0.9091], ["O", 0.6377, 0.9507, 0.7339], ["B", 0.649, 0.5372, 0.8557], ["O", 0.1967, 0.9724, 0.6668], ["B", 0.6628, 0.3445, 0.7565], ["O", 0.4121, 0.2295, 0.7306], ["B", 0.8756, 0.1367, 0.6058], ["O", 0.7477, 0.5136, 0.5266], ["O", 0.6376, 0.2458, 0.775], ["B", 0.932, 0.2333, 0.8688], ["Al", 0.2333, 0.6823, 0.686], ["O", 0.9526, 0.2216, 0.6097], ["O", 0.8294, 0.3577, 0.981], ["B", 0.5393, 0.6636, 0.897], ["O", 0.2718, 0.4688, 0.836], ["Al", 0.5994, 0.5611, 0.7692], ["Al", 0.6693, 0.9934, 0.8433], ["Al", 0.4445, 0.1519, 0.687], ["Al", 0.7771, 0.2405, 0.9555], ["Al", 0.6772, 0.7748, 0.5113], ["O", 0.6322, 0.5711, 0.9793], ["Al", 0.4372, 0.3728, 0.7391], ["O", 0.6975, 0.0809, 0.8045], ["O", 0.4527, 0.508, 0.9557], ["Al", 0.4177, 0.9989, 0.8048], ["B", 0.8269, 0.5903, 0.5245], ["O", 0.611, 0.9044, 0.5159], ["O", 0.5687, 0.4188, 0.7553], ["B", 0.6811, 0.1873, 0.8044], ["B", 0.0047, 0.479, 0.7781], ["B", 0.5398, 0.8985, 0.7387], ["O", 0.9391, 0.7307, 0.8281], ["B", 0.312, 0.2436, 0.6223], ["Al", 0.3283, 0.9472, 0.5248], ["O", 0.0625, 0.786, 0.9587], ["Al", 0.8881, 0.841, 0.8532], ["Al", 0.6942, 0.0561, 0.7093], ["B", 0.7523, 0.4911, 0.6183], ["O", 0.4037, 0.4554, 0.6269], ["O", 0.0969, 0.0361, 0.5634], ["O", 0.534, 0.9495, 0.8383], ["Al", 0.6575, 0.082, 0.634], ["B", 0.7381, 0.1872, 0.877], ["O", 0.143, 0.7938, 0.7173], ["O", 0.9341, 0.9598, 0.5106], ["B", 0.9082, 0.8535, 0.495], ["O", 0.7359, 0.5728, 0.7506], ["B", 0.1929, 0.023, 0.8124], ["O", 0.8659, 0.2868, 0.6831], ["O", 0.0754, 0.3934, 0.7786], ["O", 0.6034, 0.5626, 0.8211], ["Al", 0.9825, 0.9591, 0.5615], ["O", 0.5331, 0.4837, 0.5745], ["O", 0.183, 0.236, 0.7621], ["B", 0.1668, 0.1111, 0.5517], ["B", 0.2389, 0.8402, 0.83], ["Al", 0.4583, 0.8575, 0.8658], ["O", 0.5026, 0.7264, 0.8689], ["B", 0.5571, 0.3536, 0.5102], ["O", 0.1409, 0.091, 0.837], ["Al", 0.0903, 0.275, 0.6034], ["B", 0.3522, 0.4776, 0.6639], ["Al", 0.4036, 0.4066, 0.5725], ["O", 0.214, 0.8532, 0.5145], ["O", 0.5258, 0.7998, 0.7202], ["O", 0.5192, 0.6797, 0.9395], ["O", 0.4458, 0.1544, 0.8047], ["B", 0.1441, 0.7126, 0.9468], ["O", 0.3175, 0.3784, 0.9608], ["Al", 0.5719, 0.0129, 0.5495], ["B", 0.6552, 0.1738, 0.5051], ["Al", 0.9923, 0.9065, 0.9399], ["O", 0.7728, 0.1783, 0.6161], ["O", 0.9915, 0.7828, 0.4907], ["O", 0.4902, 0.6275, 0.7478], ["B", 0.3676, 0.9062, 0.9437], ["O", 0.1203, 0.6102, 0.7152], ["O", 0.9611, 0.8885, 0.8923], ["B", 0.4361, 0.1688, 0.8448], ["O", 0.5804, 0.0194, 0.5998], ["Al", 0.1286, 0.483, 0.6871], ["O", 0.155, 0.7468, 0.6453], ["O", 0.648, 0.2925, 0.5017], ["O", 0.1748, 0.3842, 0.8899], ["O", 0.9323, 0.5725, 0.5161], ["O", 0.8497, 0.4309, 0.61], ["O", 0.7525, 0.0023, 0.6625], ["O", 0.2039, 0.2491, 0.6321], ["O", 0.2828, 0.2799, 0.5037], ["B", 0.0119, 0.2858, 0.4823], ["Al", 0.853, 0.9226, 0.6399], ["Al", 0.107, 0.8697, 0.6738], ["B", 0.4537, 0.6863, 0.5467], ["O", 0.1649, 0.9109, 0.8152], ["B", 0.2057, 0.4758, 0.8684], ["O", 0.8025, 0.8368, 0.4827], ["O", 0.0348, 0.208, 0.8864], ["Al", 0.7902, 0.3749, 0.8336], ["O", 0.8105, 0.8264, 0.6068], ["B", 0.789, 0.2567, 0.7105], ["O", 0.5095, 0.3226, 0.9493], ["Al", 0.545, 0.5097, 0.6267], ["O", 0.2796, 0.0534, 0.7886], ["Al", 0.1809, 0.3527, 0.5351], ["O", 0.5507, 0.4637, 0.499], ["B", 0.1963, 0.6848, 0.8775], ["O", 0.339, 0.9777, 0.6205], ["O", 0.1375, 0.2201, 0.5566], ["O", 0.8952, 0.0292, 0.5975], ["O", 0.1974, 0.7445, 0.9125], ["B", 0.4725, 0.7191, 0.6187], ["O", 0.475, 0.3139, 0.5331], ["O", 0.1008, 0.261, 0.9617], ["O", 0.0371, 0.4541, 0.6509], ["O", 0.6846, 0.1521, 0.9818], ["O", 0.3556, 0.3709, 0.7822], ["O", 0.793, 0.6976, 0.5391], ["B", 0.088, 0.7077, 0.7341], ["Al", 0.8315, 0.6979, 0.5913], ["O", 0.4755, 0.1229, 0.9383], ["O", 0.7613, 0.4039, 0.7834], ["O", 0.3597, 0.8579, 0.9804], ["Al", 0.0825, 0.7226, 0.6017], ["B", 0.4082, 0.905, 0.604], ["O", 0.9015, 0.1673, 0.9585], ["O", 0.0304, 0.8251, 0.5688], ["O", 0.1654, 0.6375, 0.4906], ["O", 0.4829, 0.2467, 0.8679], ["O", 0.2105, 0.7356, 0.8423], ["B", 0.3034, 0.9929, 0.6602], ["O", 0.6694, 0.4355, 0.6357], ["Al", 0.171, 0.2127, 0.861], ["O", 0.8514, 0.1611, 0.8796], ["O", 0.1644, 0.3779, 0.7163], ["B", 0.1399, 0.332, 0.7514], ["O", 0.0739, 0.0227, 0.9531], ["Al", 0.564, 0.2057, 0.9077], ["O", 0.2546, 0.5386, 0.6642], ["O", 0.6603, 0.0996, 0.8826], ["O", 0.2903, 0.9895, 0.9385], ["O", 0.4601, 0.8265, 0.6273], ["O", 0.0719, 0.1899, 0.473], ["B", 0.4567, 0.7123, 0.7245], ["O", 0.4175, 0.9034, 0.5628], ["O", 0.8879, 0.8973, 0.9781], ["O", 0.0194, 0.7213, 0.7646], ["O", 0.6569, 0.1293, 0.4674], ["O", 0.6505, 0.6808, 0.4696], ["Al", 0.8393, 0.3032, 0.6351], ["O", 0.7415, 0.479, 0.862], ["O", 0.5986, 0.571, 0.8924], ["O", 0.7141, 0.2493, 0.8394], ["O", 0.3965, 0.2235, 0.6455], ["O", 0.5687, 0.6854, 0.5396], ["O", 0.3855, 0.912, 0.4775], ["O", 0.7033, 0.2634, 0.9113], ["O", 0.346, 0.8739, 0.8332], ["O", 0.9158, 0.4865, 0.7528], ["B", 0.8052, 0.4937, 0.7602], ["O", 0.2685, 0.0833, 0.5371], ["O", 0.7602, 0.8894, 0.85], ["B", 0.2996, 0.3745, 0.8166], ["Al", 0.2557, 0.6016, 0.5322], ["O", 0.6684, 0.1228, 0.5388], ["O", 0.2831, 0.4645, 0.5464], ["O", 0.3587, 0.7093, 0.7046], ["O", 0.372, 0.0318, 0.6875], ["O", 0.46, 0.941, 0.7616], ["O", 0.1756, 0.5757, 0.8825], ["Al", 0.375, 0.1967, 0.5333], ["O", 0.1611, 0.6247, 0.9698], ["O", 0.5275, 0.6451, 0.6403], ["O", 0.2711, 0.2722, 0.8303], ["Al", 0.1036, 0.7623, 0.524], ["O", 0.9192, 0.3244, 0.8476], ["Al", 0.2099, 0.3148, 0.9333], ["O", 0.4152, 0.6826, 0.5842], ["Al", 0.6136, 0.5448, 0.5377], ["Al", 0.9908, 0.4898, 0.6051], ["B", 0.989, 0.6715, 0.7999], ["O", 0.4045, 0.4458, 0.6964], ["O", 0.9048, 0.3029, 0.4779], ["Al", 0.3183, 0.1987, 0.7745], ["O", 0.3402, 0.2719, 0.5813], ["O", 0.0788, 0.4024, 0.5771], ["O", 0.4639, 0.0829, 0.5202], ["Al", 0.0308, 0.1521, 0.9358], ["O", 0.9738, 0.89, 0.6616], ["O", 0.742, 0.5956, 0.6076], ["B", 0.4311, 0.3987, 0.9535], ["O", 0.3802, 0.0807, 0.8623], ["O", 0.4422, 0.8896, 0.916], ["Al", 0.3534, 0.0979, 0.9122], ["O", 0.9648, 0.6336, 0.6017], ["O", 0.7858, 0.1538, 0.725], ["O", 0.3805, 0.6645, 0.5168], ["O", 0.0785, 0.3735, 0.4969], ["O", 0.5903, 0.1281, 0.6781], ["O", 0.0159, 0.5624, 0.8057]]}, "structure_after_r2scan": {"lattice_angstrom": [[12.219, 0.0, 0.0], [0.0, 12.219, 0.0], [0.0, 0.0, 33.705]], "sites_fractional": [["In", 0.9994, 0.0247, 0.4554], ["In", 0.229, 0.2387, 0.4458], ["In", 0.0299, 0.5221, 0.4674], ["In", 0.2753, 0.7705, 0.4602], ["In", 0.5293, 0.9798, 0.4661], ["In", 0.7551, 0.2562, 0.4457], ["In", 0.5445, 0.5481, 0.4506], ["In", 0.7585, 0.7486, 0.4295], ["As", 0.1235, 0.3928, 0.4074], ["As", 0.3844, 0.1174, 0.4134], ["As", 0.1294, 0.8842, 0.414], ["As", 0.3774, 0.6321, 0.4112], ["As", 0.6283, 0.3881, 0.4056], ["As", 0.8742, 0.1227, 0.4029], ["As", 0.6193, 0.8862, 0.4023], ["As", 0.9015, 0.6119, 0.4065], ["In", 0.0052, 0.2562, 0.3626], ["In", 0.2545, 0.0049, 0.3651], ["In", 0.01, 0.7591, 0.3641], ["In", 0.2564, 0.5051, 0.3626], ["In", 0.4954, 0.2488, 0.365], ["In", 0.7505, 0.0017, 0.3593], ["In", 0.4971, 0.7501, 0.3619], ["In", 0.7588, 0.5044, 0.3611], ["As", 0.125, 0.125, 0.3172], ["As", 0.375, 0.375, 0.3172], ["As", 0.125, 0.625, 0.3172], ["As", 0.375, 0.875, 0.3172], ["As", 0.625, 0.125, 0.3172], ["As", 0.875, 0.375, 0.3172], ["As", 0.625, 0.625, 0.3172], ["As", 0.875, 0.875, 0.3172], ["In", 0.0, 0.0, 0.2719], ["In", 0.25, 0.25, 0.2719], ["In", 0.0, 0.5, 0.2719], ["In", 0.25, 0.75, 0.2719], ["In", 0.5, 0.0, 0.2719], ["In", 0.75, 0.25, 0.2719], ["In", 0.5, 0.5, 0.2719], ["In", 0.75, 0.75, 0.2719], ["As", 0.125, 0.375, 0.2266], ["As", 0.375, 0.125, 0.2266], ["As", 0.125, 0.875, 0.2266], ["As", 0.375, 0.625, 0.2266], ["As", 0.625, 0.375, 0.2266], ["As", 0.875, 0.125, 0.2266], ["As", 0.625, 0.875, 0.2266], ["As", 0.875, 0.625, 0.2266], ["In", 0.0, 0.25, 0.1813], ["In", 0.25, 0.0, 0.1813], ["In", 0.0, 0.75, 0.1813], ["In", 0.25, 0.5, 0.1813], ["In", 0.5, 0.25, 0.1813], ["In", 0.75, 0.0, 0.1813], ["In", 0.5, 0.75, 0.1813], ["In", 0.75, 0.5, 0.1813], ["As", 0.125, 0.125, 0.1359], ["As", 0.375, 0.375, 0.1359], ["As", 0.125, 0.625, 0.1359], ["As", 0.375, 0.875, 0.1359], ["As", 0.625, 0.125, 0.1359], ["As", 0.875, 0.375, 0.1359], ["As", 0.625, 0.625, 0.1359], ["As", 0.875, 0.875, 0.1359], ["In", 0.0045, 0.9981, 0.0943], ["In", 0.2512, 0.2482, 0.0882], ["In", 0.9993, 0.5025, 0.0921], ["In", 0.2576, 0.744, 0.0911], ["In", 0.4965, 0.9985, 0.0872], ["In", 0.7468, 0.2501, 0.0929], ["In", 0.5054, 0.4926, 0.0909], ["In", 0.7436, 0.7515, 0.0895], ["As", 0.1218, 0.3831, 0.0456], ["As", 0.3528, 0.1052, 0.0383], ["As", 0.1157, 0.8633, 0.05], ["As", 0.3876, 0.6248, 0.0453], ["As", 0.5972, 0.3379, 0.0484], ["As", 0.8856, 0.1299, 0.053], ["As", 0.632, 0.8804, 0.0382], ["As", 0.8569, 0.6058, 0.0459], ["In", 0.97, 0.2765, 0.0045], ["In", 0.2063, 0.9757, 0.9935], ["In", 0.9651, 0.7569, 0.0108], ["In", 0.2508, 0.5106, 0.0027], ["In", 0.5121, 0.1786, 0.9922], ["In", 0.7855, 0.0081, 0.0013], ["In", 0.4958, 0.7568, 0.9955], ["In", 0.7321, 0.4574, 0.0092], ["B", 0.5377, 0.557, 0.9589], ["O", 0.7081, 0.2905, 0.7201], ["O", 0.1538, 0.6497, 0.5623], ["O", 0.2481, 0.1786, 0.9098], ["O", 0.6068, 0.9088, 0.7312], ["B", 0.6209, 0.4952, 0.8554], ["O", 0.1906, 0.9247, 0.6731], ["B", 0.6493, 0.3013, 0.7554], ["O", 0.3974, 0.1981, 0.7313], ["B", 0.8752, 0.1107, 0.6115], ["O", 0.746, 0.502, 0.5177], ["O", 0.6217, 0.2052, 0.7753], ["B", 0.9297, 0.2046, 0.8682], ["Al", 0.2077, 0.6325, 0.6849], ["O", 0.9587, 0.191, 0.6137], ["O", 0.8232, 0.3418, 0.9773], ["B", 0.5166, 0.6289, 0.8967], ["O", 0.2557, 0.4461, 0.8333], ["Al", 0.5864, 0.519, 0.7682], ["Al", 0.6608, 0.9433, 0.8388], ["Al", 0.437, 0.1229, 0.6875], ["Al", 0.7703, 0.2214, 0.9538], ["Al", 0.6705, 0.7597, 0.5124], ["O", 0.6311, 0.5591, 0.9786], ["Al", 0.4219, 0.3423, 0.7374], ["O", 0.6801, 0.0338, 0.8003], ["O", 0.4448, 0.4924, 0.964], ["Al", 0.4017, 0.9545, 0.8044], ["B", 0.8253, 0.5773, 0.5207], ["O", 0.6045, 0.8886, 0.5176], ["O", 0.5584, 0.3775, 0.7523], ["B", 0.6716, 0.1415, 0.8018], ["B", 0.9916, 0.4315, 0.7819], ["B", 0.5122, 0.8512, 0.7368], ["O", 0.9345, 0.6876, 0.8304], ["B", 0.3146, 0.225, 0.6222], ["Al", 0.3252, 0.9353, 0.525], ["O", 0.06, 0.7743, 0.9584], ["Al", 0.8802, 0.7993, 0.8532], ["Al", 0.6758, 0.0143, 0.7114], ["B", 0.7308, 0.4566, 0.6182], ["O", 0.3844, 0.4353, 0.6251], ["O", 0.0916, 0.0201, 0.5668], ["O", 0.5216, 0.9097, 0.8384], ["Al", 0.6574, 0.0626, 0.637], ["B", 0.7457, 0.137, 0.8735], ["O", 0.123, 0.7379, 0.7178], ["O", 0.9316, 0.9465, 0.5131], ["B", 0.9058, 0.8418, 0.4962], ["O", 0.7261, 0.5321, 0.7521], ["B", 0.1808, 0.9961, 0.8162], ["O", 0.8754, 0.2431, 0.6933], ["O", 0.0642, 0.347, 0.7821], ["O", 0.5811, 0.5237, 0.82], ["Al", 0.9792, 0.941, 0.5643], ["O", 0.5249, 0.4611, 0.5759], ["O", 0.1744, 0.1948, 0.7623], ["B", 0.1604, 0.0953, 0.554], ["B", 0.2202, 0.8125, 0.8339], ["Al", 0.4429, 0.8246, 0.8678], ["O", 0.4729, 0.6892, 0.869], ["B", 0.5522, 0.3418, 0.5102], ["O", 0.1397, 0.0734, 0.8398], ["Al", 0.0882, 0.2649, 0.6066], ["B", 0.328, 0.4384, 0.6618], ["Al", 0.3962, 0.3867, 0.5705], ["O", 0.2117, 0.8378, 0.5158], ["O", 0.4957, 0.757, 0.7153], ["O", 0.5097, 0.6557, 0.939], ["O", 0.435, 0.1075, 0.8018], ["B", 0.138, 0.6962, 0.9481], ["O", 0.2994, 0.3735, 0.9613], ["Al", 0.5605, 0.9959, 0.5518], ["B", 0.6467, 0.1601, 0.5056], ["Al", 0.9852, 0.8883, 0.9378], ["O", 0.7782, 0.1556, 0.6243], ["O", 0.9898, 0.7725, 0.4902], ["O", 0.4801, 0.5812, 0.7434], ["B", 0.3625, 0.8875, 0.9448], ["O", 0.0853, 0.5579, 0.7103], ["O", 0.9471, 0.8569, 0.8915], ["B", 0.4342, 0.1275, 0.8418], ["O", 0.5796, 0.0056, 0.6016], ["Al", 0.1011, 0.4275, 0.6854], ["O", 0.1385, 0.707, 0.645], ["O", 0.6436, 0.2794, 0.5022], ["O", 0.1677, 0.3545, 0.887], ["O", 0.9329, 0.5632, 0.5149], ["O", 0.8317, 0.3997, 0.6154], ["O", 0.7407, 0.9681, 0.6646], ["O", 0.2086, 0.2457, 0.6326], ["O", 0.2721, 0.2622, 0.5038], ["B", 0.0052, 0.2746, 0.4816], ["Al", 0.8415, 0.8886, 0.6424], ["Al", 0.0946, 0.827, 0.6765], ["B", 0.4519, 0.6632, 0.5459], ["O", 0.1455, 0.8863, 0.8215], ["B", 0.1971, 0.4497, 0.8672], ["O", 0.7999, 0.8258, 0.4839], ["O", 0.0325, 0.1896, 0.8864], ["Al", 0.771, 0.3338, 0.8349], ["O", 0.7952, 0.7879, 0.6115], ["B", 0.7859, 0.2097, 0.7147], ["O", 0.4862, 0.3056, 0.9521], ["Al", 0.5233, 0.4895, 0.6283], ["O", 0.2644, 0.0138, 0.7894], ["Al", 0.1706, 0.3357, 0.5347], ["O", 0.5502, 0.4528, 0.5024], ["B", 0.1888, 0.6558, 0.8794], ["O", 0.3209, 0.9525, 0.6225], ["O", 0.1331, 0.205, 0.5592], ["O", 0.8886, 0.0017, 0.6015], ["O", 0.1942, 0.7189, 0.9136], ["B", 0.463, 0.7024, 0.6181], ["O", 0.4653, 0.2984, 0.5295], ["O", 0.0929, 0.2409, 0.9612], ["O", 0.0134, 0.3795, 0.6458], ["O", 0.679, 0.1392, 0.9823], ["O", 0.3405, 0.3653, 0.7782], ["O", 0.7881, 0.6812, 0.5384], ["B", 0.0622, 0.6527, 0.7329], ["Al", 0.8152, 0.6659, 0.5907], ["O", 0.4801, 0.0961, 0.9357], ["O", 0.7459, 0.363, 0.7846], ["O", 0.3534, 0.8434, 0.982], ["Al", 0.0678, 0.6946, 0.6006], ["B", 0.3969, 0.8882, 0.6052], ["O", 0.8924, 0.1454, 0.9575], ["O", 0.0208, 0.8033, 0.5695], ["O", 0.1641, 0.626, 0.4896], ["O", 0.4964, 0.1996, 0.8622], ["O", 0.1932, 0.7058, 0.8437], ["B", 0.2918, 0.9593, 0.6634], ["O", 0.6479, 0.4229, 0.6404], ["Al", 0.1726, 0.199, 0.8613], ["O", 0.8591, 0.1191, 0.8763], ["O", 0.1177, 0.3217, 0.7151], ["B", 0.1186, 0.2844, 0.7526], ["O", 0.0684, 0.0042, 0.9499], ["Al", 0.5744, 0.1458, 0.9004], ["O", 0.2225, 0.4864, 0.6625], ["O", 0.6706, 0.046, 0.8795], ["O", 0.2884, 0.9727, 0.9384], ["O", 0.4507, 0.8091, 0.6274], ["O", 0.0649, 0.1787, 0.4719], ["B", 0.4366, 0.663, 0.7207], ["O", 0.4136, 0.8967, 0.5645], ["O", 0.8846, 0.8837, 0.9773], ["O", 0.9988, 0.6653, 0.7648], ["O", 0.6504, 0.1163, 0.4678], ["O", 0.6421, 0.6797, 0.4682], ["Al", 0.875, 0.2814, 0.6459], ["O", 0.7091, 0.4312, 0.863], ["O", 0.5707, 0.5332, 0.8917], ["O", 0.7164, 0.1968, 0.8363], ["O", 0.3966, 0.1954, 0.6453], ["O", 0.5669, 0.664, 0.5402], ["O", 0.3808, 0.8978, 0.4773], ["O", 0.7036, 0.2161, 0.9073], ["O", 0.3276, 0.8457, 0.8372], ["O", 0.9042, 0.4407, 0.756], ["B", 0.7929, 0.4515, 0.7627], ["O", 0.2594, 0.0676, 0.537], ["O", 0.7516, 0.8396, 0.8445], ["B", 0.2909, 0.3543, 0.8129], ["Al", 0.251, 0.5843, 0.5318], ["O", 0.6539, 0.1086, 0.5393], ["O", 0.2743, 0.4457, 0.5457], ["O", 0.3371, 0.649, 0.7015], ["O", 0.3612, 0.0049, 0.6893], ["O", 0.4357, 0.8826, 0.7634], ["O", 0.173, 0.5463, 0.8854], ["Al", 0.3674, 0.1797, 0.5325], ["O", 0.1481, 0.6112, 0.9729], ["O", 0.5176, 0.6268, 0.6391], ["O", 0.2736, 0.2489, 0.8273], ["Al", 0.0998, 0.7472, 0.5241], ["O", 0.9035, 0.2977, 0.8499], ["Al", 0.2015, 0.2976, 0.9337], ["O", 0.4086, 0.6681, 0.5828], ["Al", 0.6245, 0.5258, 0.545], ["Al", 0.9699, 0.4572, 0.6024], ["B", 0.9767, 0.6228, 0.8023], ["O", 0.3819, 0.4047, 0.6934], ["O", 0.8984, 0.2923, 0.4773], ["Al", 0.3071, 0.1546, 0.7739], ["O", 0.3435, 0.2495, 0.5811], ["O", 0.0686, 0.386, 0.575], ["O", 0.4534, 0.064, 0.52], ["Al", 0.0218, 0.1333, 0.9351], ["O", 0.9636, 0.854, 0.6631], ["O", 0.723, 0.5493, 0.5941], ["B", 0.4155, 0.3855, 0.9576], ["O", 0.3723, 0.0507, 0.8625], ["O", 0.4376, 0.8627, 0.9178], ["Al", 0.3516, 0.0801, 0.9119], ["O", 0.9496, 0.6008, 0.6025], ["O", 0.7747, 0.1057, 0.7275], ["O", 0.3793, 0.6404, 0.5159], ["O", 0.0727, 0.3609, 0.4957], ["O", 0.582, 0.0984, 0.6807], ["O", 0.0027, 0.5145, 0.8096]]}, "definitions": "The barrier for holes is the channel's valence edge less the insulator's, and that for electrons is the insulator's conduction edge less the channel's. By our own rule, the glass's valence edge passes over one filled level for every 20 anions, which in oxides usually puts it 0.2 to 0.7 eV under the highest, and with nitrogen can put it further. Its conduction edge passes over up to as many empty levels that are spread over fewer than ten atoms.", "run_times": ["r²SCAN and HSE06 on the channel's crystal in our DFT code (8 atoms): 52 s on 16 vCPUs (AMD EPYC).", "melt, quench and vibrations of the glass with PET-MAD, 6 runs (130 atoms): 977 to 2,703 s each on 4 vCPUs (AMD EPYC, Intel Xeon).", "r²SCAN relaxation of the glass in our DFT code, 6 runs (130 atoms): 220 to 573 s each on 16 vCPUs (AMD EPYC, Intel Xeon).", "levels of the glass in our DFT code, once with HSE06 and twice with dielectric-dependent PBE0, 6 runs (130 atoms): 246 to 554 s each on 16 vCPUs (AMD EPYC, Intel Xeon).", "melt and quench of the insulator on the channel with PET-MAD, 10 runs (290 atoms): 828 to 1,614 s each on 16 vCPUs (AMD EPYC, Intel Xeon).", "r²SCAN relaxation of the stack in our DFT code, 10 runs (290 atoms): 211 to 567 s each on 16 vCPUs (AMD EPYC, Intel Xeon)."]}